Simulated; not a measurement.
{"series": "Light impurities in Ni₂Al₃, between the sites", "what_changes": "the guest", "about": "These values are gathered from the members' own records, and the series may have further members that aren't given here. A pair of members is compared in the methods that have both. The methods disagree on it if two put it in opposite orders, each by more than any stated margin, and it's otherwise too close to tell if one is within that margin. Signs are counted likewise. A percentage is null where the mean size is within the margin. Agreement between methods doesn't show that they're right.", "quantities": [{"quantity": "the static solution energy from the guest's element, in eV", "methods_and_checks": ["Calculated in VASP, in an ideal crystal, at r²SCAN's structures, which began from learned potentials' searches. The other methods are single points. We found no sound measurement for this sort of guest and host, so these values are unchecked."], "members": [{"member": "H", "note": "The guest's element is taken as H₂ gas.", "r²SCAN": 0.37, "r²SCAN+rVV10": 0.33, "PBEsol": 0.21, "RPBE": 0.5}, {"member": "He", "note": "The guest's element is taken as He gas.", "r²SCAN": 1.72, "r²SCAN+rVV10": 1.68, "PBEsol": 1.51, "RPBE": 1.69}, {"member": "B", "note": "The guest's element is taken as α-rhombohedral B. In its lowest form the guest has taken a host atom's site, and pushed that atom out. In the lowest interstitial at least one of the host's atoms has left its own site, which may take a high barrier. The values assume that such an atom stays near, though it may go off altogether and leave the guest with a vacancy. By the quicker settings, the guest in the undisturbed crystal lies about 0.5 eV higher, and would have a higher solution energy, a stronger binding to vacancies and perhaps a lower barrier, by up to that much. Its own record lists a doubt.", "r²SCAN": 1.72, "r²SCAN+rVV10": 1.65, "PBEsol": 1.64, "RPBE": 1.74}, {"member": "C", "note": "The guest's element is taken as diamond, which is not its standard state.", "r²SCAN": 2.9, "r²SCAN+rVV10": 2.92, "PBEsol": 2.88, "RPBE": 2.68}, {"member": "N", "note": "The guest's element is taken as N₂ gas. In the lowest interstitial at least one of the host's atoms has left its own site, which may take a high barrier. The values assume that such an atom stays near, though it may go off altogether and leave the guest with a vacancy. By the quicker settings, the guest in the undisturbed crystal lies about 0.1 eV higher, and would have a higher solution energy, a stronger binding to vacancies and perhaps a lower barrier, by up to that much. Its own record lists a doubt.", "r²SCAN": 0.66, "r²SCAN+rVV10": 0.53, "PBEsol": 0.57, "RPBE": 1.04}, {"member": "O", "note": "The guest's element is taken as O₂ gas.", "r²SCAN": -2.58, "r²SCAN+rVV10": -2.7, "PBEsol": -2.52, "RPBE": -2.06}, {"member": "F", "note": "The guest's element is taken as F₂ gas.", "r²SCAN": -2.6, "r²SCAN+rVV10": -2.68, "PBEsol": -2.39, "RPBE": -2.14}, {"member": "P", "note": "The guest's element is taken as P₂ gas, which is not its standard state. In its lowest form the guest has taken a host atom's site, and pushed that atom out.", "r²SCAN": -0.07, "r²SCAN+rVV10": -0.34, "PBEsol": -0.51, "RPBE": 0.29}, {"member": "S", "note": "The guest's element is taken as S₂ gas, which is not its standard state. In its lowest form the guest has taken a host atom's site, and pushed that atom out. In the lowest interstitial at least one of the host's atoms has left its own site, which may take a high barrier. The values assume that such an atom stays near, though it may go off altogether and leave the guest with a vacancy. By the quicker settings, the guest in the undisturbed crystal lies about 0.5 eV higher, and would have a higher solution energy, a stronger binding to vacancies and perhaps a lower barrier, by up to that much. Its own record lists a doubt.", "r²SCAN": 0.74, "r²SCAN+rVV10": 0.53, "PBEsol": 0.28, "RPBE": 0.8}, {"member": "Cl", "note": "The guest's element is taken as Cl₂ gas. In the lowest interstitial at least one of the host's atoms has left its own site, which may take a high barrier. The values assume that such an atom stays near, though it may go off altogether and leave the guest with a vacancy. By the quicker settings, the guest in the undisturbed crystal lies about 1.2 eV higher, and would have a higher solution energy, a stronger binding to vacancies and perhaps a lower barrier, by up to that much. Its own record lists a doubt.", "r²SCAN": 1.99, "r²SCAN+rVV10": 1.8, "PBEsol": 1.67, "RPBE": 2.03}, {"member": "Ar", "note": "The guest's element is taken as Ar gas.", "r²SCAN": 6.78, "r²SCAN+rVV10": 6.6, "PBEsol": 6.21, "RPBE": 6.58}, {"member": "Br", "note": "The guest's element is taken as Br₂ gas, which is not its standard state. In its lowest form the guest has taken a host atom's site, and pushed that atom out. In the lowest interstitial at least one of the host's atoms has left its own site, which may take a high barrier. The values assume that such an atom stays near, though it may go off altogether and leave the guest with a vacancy. Its own record lists a doubt.", "r²SCAN": 3.38, "r²SCAN+rVV10": 3.17, "PBEsol": 2.85, "RPBE": 3.27}, {"member": "I", "note": "The guest's element is taken as I₂ gas, which is not its standard state. In its lowest form the guest has taken a host atom's site, and pushed that atom out. In the lowest interstitial at least one of the host's atoms has left its own site, which may take a high barrier. The values assume that such an atom stays near, though it may go off altogether and leave the guest with a vacancy. By the quicker settings, the guest in the undisturbed crystal lies about 1.4 eV higher, and would have a higher solution energy, a stronger binding to vacancies and perhaps a lower barrier, by up to that much. Its own record lists a doubt.", "r²SCAN": 4.44, "r²SCAN+rVV10": 4.13, "PBEsol": 3.73, "RPBE": 4.38}], "agreement": {"margin": 0.03, "all methods": {"on_each_member's_sign": {"agree": 12, "disagree": 1}, "on_each_pair's_order": {"agree": 73, "disagree": 2, "too_close_to_tell": 3}}, "r²SCAN+rVV10 against r²SCAN": {"on_each_member's_sign": {"agree": 13, "disagree": 0}, "on_each_pair's_order": {"agree": 75, "disagree": 0, "too_close_to_tell": 3}, "mean_difference": -0.141, "mean_absolute_difference_as_percent_of_the_mean_size": 6.2, "mean_absolute_difference_in_changes_between_members_as_percent_of_their_mean_size": 3.9}, "PBEsol against r²SCAN": {"on_each_member's_sign": {"agree": 13, "disagree": 0}, "on_each_pair's_order": {"agree": 73, "disagree": 1, "too_close_to_tell": 4}, "mean_difference": -0.255, "mean_absolute_difference_as_percent_of_the_mean_size": 12.9, "mean_absolute_difference_in_changes_between_members_as_percent_of_their_mean_size": 10.9}, "RPBE against r²SCAN": {"on_each_member's_sign": {"agree": 12, "disagree": 1}, "on_each_pair's_order": {"agree": 75, "disagree": 1, "too_close_to_tell": 2}, "mean_difference": 0.104, "mean_absolute_difference_as_percent_of_the_mean_size": 8.6, "mean_absolute_difference_in_changes_between_members_as_percent_of_their_mean_size": 9.7}}}, {"quantity": "the static migration barrier in the easiest direction, in eV", "methods_and_checks": [{"for": ["H"], "about": "Calculated in VASP, in an ideal crystal, at r²SCAN's structures, which began from learned potentials' searches. The other methods are single points. A check against measurements of hydrogen in compounds had too few cases for a verdict."}, {"for": ["He", "F", "P", "S", "Cl", "Ar", "Br", "I"], "about": "Calculated in VASP, in an ideal crystal, at r²SCAN's structures, which began from learned potentials' searches. The other methods are single points. We found no sound measurement for this sort of guest and host, so these values are unchecked."}, {"for": ["B", "C", "N", "O"], "about": "Calculated in VASP, in an ideal crystal, at r²SCAN's structures, which began from learned potentials' searches. The other methods are single points. A check against measurements of B, C, N or O in compounds had too few cases for a verdict."}], "members": [{"member": "H", "r²SCAN": 0.63, "r²SCAN+rVV10": 0.64, "PBEsol": 0.6, "RPBE": 0.58}, {"member": "He", "r²SCAN": 2.41, "r²SCAN+rVV10": 2.45, "PBEsol": 2.39, "RPBE": 2.25}, {"member": "B", "note": "In its lowest form the guest has taken a host atom's site, and pushed that atom out. In the lowest interstitial at least one of the host's atoms has left its own site, which may take a high barrier. The values assume that such an atom stays near, though it may go off altogether and leave the guest with a vacancy. By the quicker settings, the guest in the undisturbed crystal lies about 0.5 eV higher, and would have a higher solution energy, a stronger binding to vacancies and perhaps a lower barrier, by up to that much. Its own record lists a doubt.", "r²SCAN": 0.88, "r²SCAN+rVV10": 0.93, "PBEsol": 0.78, "RPBE": 0.66}, {"member": "C", "r²SCAN": 0.52, "r²SCAN+rVV10": 0.51, "PBEsol": 0.42, "RPBE": 0.46}, {"member": "N", "note": "In the lowest interstitial at least one of the host's atoms has left its own site, which may take a high barrier. The values assume that such an atom stays near, though it may go off altogether and leave the guest with a vacancy. By the quicker settings, the guest in the undisturbed crystal lies about 0.1 eV higher, and would have a higher solution energy, a stronger binding to vacancies and perhaps a lower barrier, by up to that much. Its own record lists a doubt.", "r²SCAN": 0.71, "r²SCAN+rVV10": 0.73, "PBEsol": 0.66, "RPBE": 0.61}, {"member": "O", "note": "Its own record lists a doubt.", "r²SCAN": 0.88, "r²SCAN+rVV10": 0.91, "PBEsol": 0.84, "RPBE": 0.76}, {"member": "F", "note": "Its own record lists a doubt.", "r²SCAN": 1.18, "r²SCAN+rVV10": 1.2, "PBEsol": 1.18, "RPBE": 1.11}, {"member": "P", "note": "In its lowest form the guest has taken a host atom's site, and pushed that atom out. With vacancies in equilibrium, r²SCAN has at most about 10^-3 of the guests as interstitials at 400 °C. Its own record lists a doubt.", "r²SCAN": 1.0, "r²SCAN+rVV10": 1.03, "PBEsol": 0.86, "RPBE": 0.66}, {"member": "S", "note": "In its lowest form the guest has taken a host atom's site, and pushed that atom out. In the lowest interstitial at least one of the host's atoms has left its own site, which may take a high barrier. The values assume that such an atom stays near, though it may go off altogether and leave the guest with a vacancy. By the quicker settings, the guest in the undisturbed crystal lies about 0.5 eV higher, and would have a higher solution energy, a stronger binding to vacancies and perhaps a lower barrier, by up to that much. Its own record lists a doubt.", "r²SCAN": 0.81, "r²SCAN+rVV10": 0.78, "PBEsol": 0.7, "RPBE": 0.84}, {"member": "Cl", "note": "In the lowest interstitial at least one of the host's atoms has left its own site, which may take a high barrier. The values assume that such an atom stays near, though it may go off altogether and leave the guest with a vacancy. By the quicker settings, the guest in the undisturbed crystal lies about 1.2 eV higher, and would have a higher solution energy, a stronger binding to vacancies and perhaps a lower barrier, by up to that much. Its own record lists a doubt.", "r²SCAN": 1.11, "r²SCAN+rVV10": 1.1, "PBEsol": 0.87, "RPBE": 0.99}, {"member": "Ar", "note": "With vacancies in equilibrium, r²SCAN has at most about 10^-2 of the guests as interstitials at 400 °C. Its own record lists a doubt.", "r²SCAN": 1.17, "r²SCAN+rVV10": 1.16, "PBEsol": 0.97, "RPBE": 1.0}, {"member": "Br", "note": "In its lowest form the guest has taken a host atom's site, and pushed that atom out. In the lowest interstitial at least one of the host's atoms has left its own site, which may take a high barrier. The values assume that such an atom stays near, though it may go off altogether and leave the guest with a vacancy. With vacancies in equilibrium, r²SCAN has at most about 10^-1 of the guests as interstitials at 400 °C. Its own record lists a doubt.", "r²SCAN": 1.04, "r²SCAN+rVV10": 1.01, "PBEsol": 0.72, "RPBE": 0.87}, {"member": "I", "note": "In its lowest form the guest has taken a host atom's site, and pushed that atom out. In the lowest interstitial at least one of the host's atoms has left its own site, which may take a high barrier. The values assume that such an atom stays near, though it may go off altogether and leave the guest with a vacancy. By the quicker settings, the guest in the undisturbed crystal lies about 1.4 eV higher, and would have a higher solution energy, a stronger binding to vacancies and perhaps a lower barrier, by up to that much. With vacancies in equilibrium, r²SCAN has at most about 10^-7 of the guests as interstitials at 400 °C. Its own record lists a doubt.", "r²SCAN": 1.52, "r²SCAN+rVV10": 1.53, "PBEsol": 1.22, "RPBE": 1.14}], "agreement": {"margin": 0.03, "all methods": {"on_each_member's_sign": {"agree": 13, "disagree": 0}, "on_each_pair's_order": {"agree": 62, "disagree": 7, "too_close_to_tell": 9}}, "r²SCAN+rVV10 against r²SCAN": {"on_each_member's_sign": {"agree": 13, "disagree": 0}, "on_each_pair's_order": {"agree": 75, "disagree": 0, "too_close_to_tell": 3}, "mean_difference": 0.00923, "mean_absolute_difference_as_percent_of_the_mean_size": 2.2, "mean_absolute_difference_in_changes_between_members_as_percent_of_their_mean_size": 6.1}, "PBEsol against r²SCAN": {"on_each_member's_sign": {"agree": 13, "disagree": 0}, "on_each_pair's_order": {"agree": 69, "disagree": 3, "too_close_to_tell": 6}, "mean_difference": -0.127, "mean_absolute_difference_as_percent_of_the_mean_size": 11.9, "mean_absolute_difference_in_changes_between_members_as_percent_of_their_mean_size": 24.9}, "RPBE against r²SCAN": {"on_each_member's_sign": {"agree": 13, "disagree": 0}, "on_each_pair's_order": {"agree": 67, "disagree": 4, "too_close_to_tell": 7}, "mean_difference": -0.148, "mean_absolute_difference_as_percent_of_the_mean_size": 14.4, "mean_absolute_difference_in_changes_between_members_as_percent_of_their_mean_size": 26.0}}}, {"quantity": "log₁₀ of a lone interstitial's diffusivity in m²/s, in the fastest direction at 400 °C, by transition-state theory with the guest's own vibrations", "methods_and_checks": [{"for": ["H"], "about": "Calculated in VASP, in an ideal crystal, at r²SCAN's structures, which began from learned potentials' searches. The other methods are single points. A check against measurements of hydrogen in compounds had too few cases for a verdict."}, {"for": ["He", "F", "P", "S", "Cl", "Ar", "Br", "I"], "about": "Calculated in VASP, in an ideal crystal, at r²SCAN's structures, which began from learned potentials' searches. The other methods are single points. We found no sound measurement for this sort of guest and host, so these values are unchecked."}, {"for": ["B", "C", "N", "O"], "about": "Calculated in VASP, in an ideal crystal, at r²SCAN's structures, which began from learned potentials' searches. The other methods are single points. A check against measurements of B, C, N or O in compounds had too few cases for a verdict."}], "members": [{"member": "H", "r²SCAN": -10.6, "r²SCAN+rVV10": -10.7, "PBEsol": -10.6, "RPBE": -10.2}, {"member": "He", "r²SCAN": -22.9, "r²SCAN+rVV10": -23.2, "PBEsol": -22.8, "RPBE": -21.8}, {"member": "B", "note": "In its lowest form the guest has taken a host atom's site, and pushed that atom out. In the lowest interstitial at least one of the host's atoms has left its own site, which may take a high barrier. The values assume that such an atom stays near, though it may go off altogether and leave the guest with a vacancy. By the quicker settings, the guest in the undisturbed crystal lies about 0.5 eV higher, and would have a higher solution energy, a stronger binding to vacancies and perhaps a lower barrier, by up to that much. Its own record lists a doubt.", "r²SCAN": -13.5, "r²SCAN+rVV10": -13.9, "PBEsol": -12.9, "RPBE": -12.0}, {"member": "C", "r²SCAN": -10.5, "r²SCAN+rVV10": -10.6, "PBEsol": -10.0, "RPBE": -10.0}, {"member": "N", "note": "In the lowest interstitial at least one of the host's atoms has left its own site, which may take a high barrier. The values assume that such an atom stays near, though it may go off altogether and leave the guest with a vacancy. By the quicker settings, the guest in the undisturbed crystal lies about 0.1 eV higher, and would have a higher solution energy, a stronger binding to vacancies and perhaps a lower barrier, by up to that much. Its own record lists a doubt.", "r²SCAN": -13.0, "r²SCAN+rVV10": -13.1, "PBEsol": -12.6, "RPBE": -12.4}, {"member": "O", "note": "Its own record lists a doubt.", "r²SCAN": -14.1, "r²SCAN+rVV10": -14.4, "PBEsol": -13.8, "RPBE": -13.2}, {"member": "F", "note": "Its own record lists a doubt.", "r²SCAN": -15.8, "r²SCAN+rVV10": -15.8, "PBEsol": -15.6, "RPBE": -15.1}, {"member": "P", "note": "In its lowest form the guest has taken a host atom's site, and pushed that atom out. With vacancies in equilibrium, r²SCAN has at most about 10^-3 of the guests as interstitials at 400 °C. Its own record lists a doubt.", "r²SCAN": -13.7, "r²SCAN+rVV10": -14.0, "PBEsol": -12.6, "RPBE": -11.2}, {"member": "S", "note": "In its lowest form the guest has taken a host atom's site, and pushed that atom out. In the lowest interstitial at least one of the host's atoms has left its own site, which may take a high barrier. The values assume that such an atom stays near, though it may go off altogether and leave the guest with a vacancy. By the quicker settings, the guest in the undisturbed crystal lies about 0.5 eV higher, and would have a higher solution energy, a stronger binding to vacancies and perhaps a lower barrier, by up to that much. Its own record lists a doubt.", "r²SCAN": -12.6, "r²SCAN+rVV10": -12.4, "PBEsol": -11.6, "RPBE": -12.6}, {"member": "Cl", "note": "In the lowest interstitial at least one of the host's atoms has left its own site, which may take a high barrier. The values assume that such an atom stays near, though it may go off altogether and leave the guest with a vacancy. By the quicker settings, the guest in the undisturbed crystal lies about 1.2 eV higher, and would have a higher solution energy, a stronger binding to vacancies and perhaps a lower barrier, by up to that much. Its own record lists a doubt.", "r²SCAN": -15.5, "r²SCAN+rVV10": -15.3, "PBEsol": -13.6, "RPBE": -14.5}, {"member": "Ar", "note": "With vacancies in equilibrium, r²SCAN has at most about 10^-2 of the guests as interstitials at 400 °C. Its own record lists a doubt.", "r²SCAN": -15.7, "r²SCAN+rVV10": -15.6, "PBEsol": -14.2, "RPBE": -14.4}, {"member": "Br", "note": "In its lowest form the guest has taken a host atom's site, and pushed that atom out. In the lowest interstitial at least one of the host's atoms has left its own site, which may take a high barrier. The values assume that such an atom stays near, though it may go off altogether and leave the guest with a vacancy. With vacancies in equilibrium, r²SCAN has at most about 10^-1 of the guests as interstitials at 400 °C. Its own record lists a doubt.", "r²SCAN": -14.9, "r²SCAN+rVV10": -14.7, "PBEsol": -12.6, "RPBE": -13.7}, {"member": "I", "note": "In its lowest form the guest has taken a host atom's site, and pushed that atom out. In the lowest interstitial at least one of the host's atoms has left its own site, which may take a high barrier. The values assume that such an atom stays near, though it may go off altogether and leave the guest with a vacancy. By the quicker settings, the guest in the undisturbed crystal lies about 1.4 eV higher, and would have a higher solution energy, a stronger binding to vacancies and perhaps a lower barrier, by up to that much. With vacancies in equilibrium, r²SCAN has at most about 10^-7 of the guests as interstitials at 400 °C. Its own record lists a doubt.", "r²SCAN": -18.4, "r²SCAN+rVV10": -18.4, "PBEsol": -16.2, "RPBE": -15.8}], "agreement": {"margin": 0.3, "all methods": {"on_each_member's_sign": {"agree": 13, "disagree": 0}, "on_each_pair's_order": {"agree": 63, "disagree": 5, "too_close_to_tell": 10}}, "r²SCAN+rVV10 against r²SCAN": {"on_each_member's_sign": {"agree": 13, "disagree": 0}, "on_each_pair's_order": {"agree": 72, "disagree": 0, "too_close_to_tell": 6}, "mean_difference": -0.0692, "mean_absolute_difference_as_percent_of_the_mean_size": 1.2, "mean_absolute_difference_in_changes_between_members_as_percent_of_their_mean_size": 6.9}, "PBEsol against r²SCAN": {"on_each_member's_sign": {"agree": 13, "disagree": 0}, "on_each_pair's_order": {"agree": 66, "disagree": 1, "too_close_to_tell": 11}, "mean_difference": 0.931, "mean_absolute_difference_as_percent_of_the_mean_size": 6.3, "mean_absolute_difference_in_changes_between_members_as_percent_of_their_mean_size": 26.2}, "RPBE against r²SCAN": {"on_each_member's_sign": {"agree": 13, "disagree": 0}, "on_each_pair's_order": {"agree": 68, "disagree": 4, "too_close_to_tell": 6}, "mean_difference": 1.1, "mean_absolute_difference_as_percent_of_the_mean_size": 7.5, "mean_absolute_difference_in_changes_between_members_as_percent_of_their_mean_size": 23.9}}}]}